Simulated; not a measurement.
{"formula": "PtGaCrO6", "space_group": "P4_2nm", "property": "magnetic ground state among collinear orders", "method": {"name": "r²SCAN", "program": "dft", "known_error": "On oxides and halides that come out as metals without a U in our tests, it told rightly whether a magnet has a net moment or is an antiferromagnet in 25 of 44, and gave moments to 32 of 38 that have no magnetic order. Its competing phases and elements may have used one too. Put on one zero, their energies agreed within 0.13 meV per atom in nine of ten, but about one magnetic run in fifty ended in another state."}, "notes": ["The moments are spins alone, and a site's is that within a sphere whose radius is about 0.4 of its atom's shortest bond.", "A label such as O1 counts that element's sites, in the structure's order.", "The values with spin–orbit coupling rest on a further run, with no atom moved and the spins started along c. All the others leave it out.", "The polarisation is averaged over about 0.1 eV.", "Without a U, r²SCAN can turn an insulating oxide or halide with moments into a metal.", "r²SCAN can give a metal moments that are too large, or that the real one lacks, and can choose the wrong order."], "caution": "Some of these results are doubtful; see the notes after them.", "values": {"magnetic_order": "ferromagnetic", "kind_of_order_is_decided_in_this_method": true, "net_moment_μB_per_formula_unit": 1.0, "magnetisation_T": 0.13, "site_moments_μB": {"Pt": -0.18, "Cr": 1.52, "O1": -0.08, "O2": -0.11, "O3": -0.1}, "spin_polarisation_at_fermi_level_percent": 100, "whole_band_gap_of_the_insulating_spin_eV": 1.68, "with_spin_orbit": {"sizes_of_spin_moments_μB": {"Pt": 0.17, "Cr": 1.53}, "net_spin_moment_μB_per_formula_unit": 1.03}, "without_it_on_the_same_k_points": {"sizes_of_spin_moments_μB": {"Pt": 0.18, "Cr": 1.52}, "net_spin_moment_μB_per_formula_unit": 1.0}, "list_of_orders": [{"order": "parallel spins", "energy_meV_per_magnetic_atom": 0}, {"order": "spins opposed in none of the Cr–Cr pairs at 4.47 Å and all at 5.51 Å", "energy_meV_per_magnetic_atom": 14.1}, {"order": "spins opposed in all of the Cr–Cr pairs at 4.47 Å and half at 5.51 Å", "energy_meV_per_magnetic_atom": 43}, {"order": "spins opposed in half of the Cr–Cr pairs at 4.47 Å and half at 5.51 Å", "energy_meV_per_magnetic_atom": 50}]}, "structure": {"cell": {"a": 4.47, "c": 9.033}, "sites": [["Pt", "2a", 0, 0, 0], ["Ga", "2a", 0, 0, 0.3331], ["Cr", "2a", 0, 0, 0.6648], ["O", "4c", 0.1914, 0.1914, 0.8257], ["O", "4c", 0.1909, 0.1909, 0.5034], ["O", "4c", 0.2016, 0.2016, 0.1682]], "relaxed_in": "r²SCAN", "starting_structure": "a calculated one from the Alexandria database"}, "ground_state": {"method": "r²SCAN", "program": "dft", "energy_above_hull_meV_per_atom": 37}, "notes_on_the_results": {"notes": ["By their coarse meshes of k-points, the list's energies can be several meV off.", "This is the lowest state found from 19 collinear starts. The list's distances and energies, per Cr, are from rougher runs with fewer k-points, on the structure relaxed from parallel spins. With the two compared states relaxed and with the full k-points, the best other state lies 13.6 meV per Cr higher. The list leaves out the state without moments, which lies at +787.", "It is a half-metal, with its gap in the minority spin.", "Spin–orbit coupling takes the ground state's density of states at the Fermi level from 0.08 to 0.10 per eV per atom."]}}